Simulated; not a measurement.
{"formula": "SrNiSi3", "space_group": "I4mm", "property": "orbital make-up of the electronic states", "method": {"name": "r²SCAN, with Löwdin's projections of the states", "program": "our DFT code", "known_error": "In our tests on 61 crystals, our DFT code and VASP agreed within 0.05 eV on a centre and 1 point on a share nine times in ten, but another choice of orbitals often changes a share by 10 to 60% of itself, and typically moves a centre by 0.1 eV, or by 0.3 for an early metal's d and 0.7 for a metal's p."}, "notes": ["Our DFT code projects the states on free atoms' orbitals, made orthogonal by Löwdin's method, and our own script averages over energy, so counts and shares are approximate.", "A shell's centre is the mean energy of the middle 80% of its filled states, over all its element's atoms, and its marks are the means around their 10% and 90% points. Its count includes its share of the bonds, so a formally empty shell has one too.", "Energies are from the Fermi level, and states are counted down to −12 eV, or −17 for Si 3p. A shell may have gaps between its marks, so its centre is a mean and needn't be a level. Weight in a distant band can pull a mark far out, and the centre too.", "Densities of states are of both spins, and are converged to about 5%, except beside narrow peaks and in dips. Those at the Fermi level are averaged over about 0.1 eV, so beside a steep edge they take in its tail.", "The rest of the states lies in shells that aren't named, such as most elements' outer s, or in no orbital, as between the atoms. Most metals' empty p shells aren't projected on, so their neighbours' counts and shares take in part of that weight.", "The empty d shell of Sr is projected on for the shares, and not for the counts.", "The d shell of Sr is wide enough to take in part of the neighbours' states, so its weight at the Fermi level can be too high."], "structure": {"cell": {"a": 4.175, "c": 9.765}, "sites": [["Sr", "2a", 0, 0, 0], ["Ni", "2a", 0, 0, 0.3543], ["Si", "2a", 0, 0, 0.5969], ["Si", "4b", 0, 0.5, 0.2492]], "relaxed_in": "r²SCAN", "starting_structure": "a calculated one from the Materials Project"}, "values": {"filled_shells": {"Ni 3d": {"electrons_per_atom": 8.9, "centre_eV": -2.47, "lower_mark_eV": -3.8, "upper_mark_eV": -1.3}, "Si 3p": {"electrons_per_atom": 3.0, "centre_eV": -3.67, "lower_mark_eV": -8.3, "upper_mark_eV": -0.9}}, "states_at_the_fermi_level_per_eV_per_atom": 0.31, "mean_states_per_eV_per_atom_in_ranges_from_the_fermi_level": {"−1.5 to 0 eV": 0.45, "−0.3 to 0 eV": 0.32, "0 to 0.3 eV": 0.29, "0 to 1.5 eV": 0.22}, "shares_at_the_fermi_level_percent": {"Si 3p": 51, "Ni 3d": 21, "Sr 4d": 10, "the rest": 18}, "states_at_the_fermi_level_per_eV_per_atom_of_its_element": {"Sr 4d": 0.15, "Ni 3d": 0.32, "Si 3p": 0.26}}, "ground_state": {"method": "r²SCAN", "program": "our DFT code", "energy_above_hull_meV_per_atom": 15, "magnetic_order": "none"}, "notes_on_the_results": {"notes": ["Within 1.5 eV of the Fermi level the density of states, per eV and atom and averaged over about 0.1 eV, is highest (0.69) at the lower end of that range. Within 1.5 eV of the Fermi level it is lowest (0.17) at +0.85 eV."]}, "run_times": {"this_property": ["Our DFT code, r²SCAN single point with density of states, 2 runs (5 atoms, 9×9×9 k-mesh, 17×17×17 k-mesh for the density of states): 34 to 37 s each on 4 vCPUs (AMD EPYC).", "Of these, the runs added for the analysis of the shells (methods run: r²SCAN) used 2.5 vCPU-minutes.", "Of these, the runs added for the analysis of the Fermi level (methods run: r²SCAN) used 2.3 vCPU-minutes.", "A calculation may also rest on runs that weren't added for it."]}}